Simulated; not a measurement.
{"formula": "KCu5V3O13", "space_group": "P-1", "property": "altermagnetism and spin splitting", "method": {"name": "r²SCAN+U (U = 3 eV on Cu and 1 eV on V)", "program": "dft", "known_error": "Its classing of a given order agreed with a second analysis for all 137 antiferromagnets in our tests, so it is as sure as the calculated order and structure."}, "notes": ["These values belong to the calculated collinear order, which may well not be the real one, and another order would have others.", "In the calculated order, spins are opposed in all of the Cu2–Cu4 pairs at 2.90 Å and in none of the Cu1–Cu2 pairs at 2.93 Å. An element's sites are numbered as they come in the structure. The real crystal's pattern can be another.", "The remaining notes are on the crystal's structure and ground state.", "In our tests on ten oxides and oxychlorides of divalent Cu, the gap in r²SCAN with a U missed measured ones by 0.4 eV on average, and was from 1.0 too narrow to 0.4 too wide.", "r²SCAN+U can choose the wrong magnetic order, or give one to a crystal that really has none."], "values": {"is_altermagnet": false, "largest_spin_moment_within_a_sphere_μB": 0.72}, "structure": {"cell": {"a": 6.068, "b": 8.233, "c": 10.714, "alpha": 97.92, "beta": 92.24, "gamma": 90.38}, "sites": [["K", "2i", 0.2467, 0.0188, 0.4013], ["Cu", "2i", 0.0004, 0.6033, 0.7711], ["Cu", "2i", 0.2335, 0.1108, 0.1074], ["Cu", "2i", 0.257, 0.3077, 0.6439], ["Cu", "2i", 0.2687, 0.3562, 0.9387], ["Cu", "2i", 0.4928, 0.3942, 0.2333], ["V", "2i", 0.2425, 0.6256, 0.4942], ["V", "2i", 0.2562, 0.683, 0.1198], ["V", "2i", 0.256, 0.9732, 0.7866], ["O", "2i", 0.0082, 0.7307, 0.4689], ["O", "2i", 0.0187, 0.6272, 0.1879], ["O", "2i", 0.0248, 0.8469, 0.777], ["O", "2i", 0.2405, 0.3441, 0.1177], ["O", "2i", 0.2416, 0.884, 0.1188], ["O", "2i", 0.2467, 0.5499, 0.6549], ["O", "2i", 0.2507, 0.0772, 0.662], ["O", "2i", 0.2559, 0.464, 0.3821], ["O", "2i", 0.2673, 0.1153, 0.9221], ["O", "2i", 0.2673, 0.593, 0.9659], ["O", "2i", 0.4574, 0.7477, 0.4803], ["O", "2i", 0.4805, 0.8472, 0.7767], ["O", "2i", 0.4927, 0.3648, 0.7986]], "relaxed_in": "r²SCAN+U (U = 3 eV on Cu and 1 eV on V)", "starting_structure": "a measured one from the Crystallography Open Database"}, "ground_state": {"method": "r²SCAN+U", "program": "dft", "energy_above_hull_meV_per_atom": 3, "magnetic_order": "antiferromagnetic"}, "notes_on_the_results": {"notes": ["It isn't an altermagnet, since a translation takes one spin's atoms to the other's, which makes the two spins' bands the same at every k-point. None of the orders that were searched is one."]}}